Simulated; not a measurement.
{"fragment": "Al(CH3)3", "formula": "AlC3H9", "covered_by": "(Cp)*, 4 in the cell, or 2.3 a nm²", "abbreviations": {"Cp": "cyclopentadienyl, C5H5"}, "face": "Mo(110)", "about": "Part of a network of reactions for the thermal atomic layer deposition of Mo on itself. The slab was cut from the crystal at rev-vdW-DF2's lattice (a = 3.149 Å), and is 6.7 Å thick, with its lowest 50% of atoms held. In rev-vdW-DF2's tests of this slab with Cl, CO and an adatom, a finer k-mesh than the energies' moved an energy of adsorption by up to 0.03 eV (1.5%), a wider cell (where the site was the same) by 0.02 eV (0.8%), and more held layers by 0.02 eV (0.9%), where the percentages are of those energies' mean size. ", "method": "Plane-wave PAW DFT in our DFT code. rev-vdW-DF2 made the structures and vibrations, from starts that learned potentials proposed, and r²SCAN+rVV10, optB88-vdW and RPBE are single points on those structures. optB88-vdW is close kin to rev-vdW-DF2, so their agreement shows little. RPBE has no dispersion, so it binds large fragments too weakly, to the slab and to each other. A star marks what is adsorbed. Energies are electronic, with no zero-point energy unless they say so. PET-MAD ran with D3 dispersion. The slab is Mo100, with its lowest 50 atoms held, in a cell of 1.75 nm² by 27.5 Å, with a dipole correction. Its k-mesh is 2×2 shifted for structures and 3×3 for energies, which are extrapolated from a Gaussian smearing of 0.2 eV. Each energy had a search for lower electronic states. rev-vdW-DF2's also tested for a magnet, and the other methods have spin only where it found one. In a bond or a structure the slab's atoms are marked (s) and the layer's (l), and z is from the slab's highest atom under the layer alone. Atoms count as bonded within 1.22 times the sum of their covalent radii plus 0.1 Å, and hollows of different stacking aren't told apart. Wavenumbers are with the slab held still, so by the reduced mass the stretch of a bond to one of its atoms is too low, by up to about half where that atom is much the lighter. The layer is held still too, so the stretch of a heavy atom's bond to one of its light atoms can be several times too low. The layer's copies are spectators, and whatever the equation names is added to them. Every structure has that same count, which stay whole on the slab but are arranged anew, and its energy is taken against the layer alone, as its own search arranged it, which needn't be the lowest way. What is added can squeeze the spectators into the rest of a small cell, which can cost more than on a wide face at this coverage. Only a metal atom that is added, bare or in a complex, may bond to spectators, and not if one of its ligands is their like. Any other bond to one counts as another species, and so as another step. Whether such a layer would form, or last at a process's temperature, isn't tested here.", "the_layer_alone_in_rev-vdW-DF2": {"copies_by_their_bonds": {"C to 1 Mo; C to 2 Mo (×4)": 4}}, "known_errors": ["Against 9 binding energies of H, O and small molecules on Ru, Rh and Ir, derived from measurements, the mean absolute error was 0.33 eV (29% of the mean size) in rev-vdW-DF2, 0.49 (43%) in r²SCAN+rVV10, 0.33 (29%) in optB88-vdW and 0.29 (25%) in RPBE. In rev-vdW-DF2, all of them were too strong. RPBE's error is mostly that of NH₃ and two alkanes, which it binds too weakly or not at all. In rev-vdW-DF2, 7 differences between them of over 0.2 eV (0.61 on average) were 25% off, and 100% had the right sign. So rev-vdW-DF2 missed our pass mark (0.2 eV and 25%, with differences under 50% off and 85% right in sign). Trends between faces are barely tested. No measured case had a halogen, a precursor or a large ligand, or was on Mo or a compound.", "In all 26 whole reactions that were checked against tabulated enthalpies (of metal halides, carbonyls and RuO₄), all four methods put the way from the gaseous precursor to the film too far uphill, by a mean 1.6 to 1.9 eV a molecule (47% to 57% of the mean size). Their spread doesn't show this error, and how it's shared among the steps is unknown.", "That check is of clean faces. Among spectators only two values were checked, water's binding among O on Ru and CO's barrier to burning among O on Rh (with 0.44 of a layer, against the measured 0.5), and the mean absolute error was 0.18 eV (20% of the mean size) in rev-vdW-DF2, 0.33 (37%) in r²SCAN+rVV10, 0.18 (21%) in optB88-vdW and 0.27 (30%) in RPBE. These are too few for a pass.", "A lower arrangement may exist. A fragment that is no step's reactant has seldom had such a start.", "Of 161 random states and tops on covered faces, a search twice as long from another seed found one lower by over 0.1 eV for 29 (18%), by 1.12 eV at most, and only a higher one for 25. It found one for 1 of the 2 that had none.", "In 14 random cases with no spin in the narrower cells, VASP's r²SCAN+rVV10 gave the saddles' heights over their two ends within 0.008 eV of this program's on average (1.0% of their mean size), and 0.04 eV at worst."], "search": "The learned potential PET-MAD relaxed 56 starts, and then 48 changes to the lowest. The starts brought the free molecule down onto the layer or into a hole in it, or took its poses from the clean face, so a lower form may lie behind a barrier. Some were set aside, as it broke up (6 starts). Another learned potential relaxed the lowest again. DFT relaxed 5 of the proposed structures.", "reaction": "Al(CH3)3(g) → Al(CH3)3*", "its_energy_eV": {"covered": {"rev-vdW-DF2": -1.64, "r²SCAN+rVV10": -1.91, "optB88-vdW": -1.62, "RPBE": 0.19, "range": "2.10 eV, 157% of their mean size (0.29 eV without RPBE)", "signs": "differ, but only by RPBE's"}, "clean": {"rev-vdW-DF2": -1.86, "r²SCAN+rVV10": -2.17, "optB88-vdW": -1.77, "RPBE": -0.57}}, "rise_from_the_clean_face_eV": {"rev-vdW-DF2": 0.22, "r²SCAN+rVV10": 0.25, "optB88-vdW": 0.15, "RPBE": 0.75, "range": "0.60 eV, 175% of their mean size (0.10 eV without RPBE)", "signs": "agree"}, "entrance": "PET-MAD pressed the molecule through the layer onto the slab and lifted it off in several ways, and DFT relaxed only the highest point of the lowest one or two, with the height of its centre held and springs that keep its bonds from stretching far, which can raise it. A point whose layer then moved by over 0.8 Å is passed over, so the easiest way in may be lower. It lay 4.5 Å from the slab, and at -0.11 eV against the free molecule in rev-vdW-DF2. So no clear barrier over the gas was seen, but the potential may hide one further in. The layer moved by up to 0.3 Å in that relaxation, so a point further in may lie higher.", "in_rev-vdW-DF2": {"bonded": "Al to 3 Mo; C to 1 Mo (×2); H to 1 Mo", "bonded_on_the_clean_face": "Al to 3 Mo; C to 1 Mo (×3)", "bonds_to_the_slab_Å": {"Al1–Mo(s)": [2.78, 2.79, 2.8], "C6–Mo(s)": [2.52], "C10–Mo(s)": [2.42], "H11–Mo(s)": [2.15]}, "own_bonds_Å": {"Al1–C2": 2.0, "Al1–C6": 2.05, "Al1–C10": 2.1}, "bader_charge_e": -0.31, "bader_charges_e": {"Al1": 1.84, "C2": -0.67, "C6": -0.71, "C10": -0.68}, "work_function_eV": {"the_layer_alone": 3.47, "with_it": 3.72}, "wavenumbers_cm-1": "68 102 135 153 167 177 187 203 229 250 266 312 451 510 518 546 591 609 649 667 678 1161 1179 1194 1286 1337 1383 1397 1405 1409 2622 2785 2917 2928 2935 2985 2991 2997 3008", "to_the_nearest_spectators_Å": ["H7–H(l) 1.93", "H13–H(l) 1.96", "H8–H(l) 2.08"], "structure_Å": "Al1 0.00 0.00 2.16; C2 -1.12 -0.34 3.79; H3 -2.15 0.03 3.70; H4 -1.16 -1.40 4.06; H5 -0.66 0.19 4.64; C6 0.82 1.86 2.48; H7 0.12 2.54 2.98; H8 1.50 2.47 1.85; H9 1.50 1.46 3.25; C10 1.74 -1.15 2.45; H11 2.33 -1.88 1.83; H12 2.48 -0.50 2.93; H13 1.29 -1.80 3.22; Mo(s) -1.26 -0.96 -0.14; Mo(s) 0.61 1.61 -0.02; Mo(s) 1.49 -1.02 0.04; H(l) -1.75 2.39 2.53; H(l) 0.41 -3.47 2.69; H(l) 0.98 4.42 2.37"}, "notes": ["Some of the clean face's values are from a cell of another width."], "doubts": ["Some of these results are doubtful; see the notes after them."], "notes_on_the_results": {"doubts": ["In rev-vdW-DF2 1 of 5 starts of Al(CH3)3* didn't stay as they were. The lowest of those became Al(CH3)2* + CH3*, 0.42 eV below the given state, which may be short-lived.", "On PET-MAD 6 of 56 starts of Al(CH3)3* broke up, so it may split where it reaches the slab, as most of those starts put it in a ready hole in the layer. Its state is only the lowest that stayed whole.", "In rev-vdW-DF2 3 of 5 starts of Al(CH3)3* on the clean face didn't stay as they were. The lowest of those became Al(CH3)* + 2 CH3*, 1.31 eV below the given state, which may be short-lived."]}, "run_times": ["a search for a fragment's layers with the learned potential PET-MAD (190 atoms): 2,971 s on 16 vCPUs (AMD EPYC).", "anneals by molecular dynamics, and relaxations with a learned potential, and not DFT (140 atoms): 164 s on one shared H100.", "relaxations with a learned potential, and not DFT, 2 runs (140 to 153 atoms): 1 to 2 s each on one shared H100.", "rev-vdW-DF2 relaxation of a slab in our DFT code, 9 runs (140 to 153 atoms): 162 to 2,026 s each on 16 vCPUs (AMD EPYC, Intel Xeon).", "rev-vdW-DF2 single point on a slab in our DFT code, with a search for lower electronic states, 3 runs (140 atoms): 99 to 511 s each on 16 vCPUs (AMD EPYC, Intel Xeon).", "a search for a fragment's poses with the learned potential PET-MAD (113 atoms): 751 s on 16 vCPUs (AMD EPYC).", "a search for a fragment's poses among spectators with the learned potential PET-MAD (153 atoms): 1,437 s on 16 vCPUs (Intel Xeon).", "a run of our DFT code that needed more memory, 4 runs (140 to 153 atoms): 225 to 988 s each on 16 vCPUs (AMD EPYC, Intel Xeon).", "rev-vdW-DF2 single point on a slab in our DFT code, with a search for lower electronic states, 4 runs (140 to 153 atoms): 277 to 403 s each on 32 vCPUs (AMD EPYC).", "r²SCAN+rVV10 single point on a slab in our DFT code, with a search for lower electronic states, 4 runs (140 to 153 atoms): 312 to 702 s each on 16 vCPUs (AMD EPYC, Intel Xeon).", "optB88-vdW single point on a slab in our DFT code, with a search for lower electronic states, 4 runs (140 to 153 atoms): 135 to 262 s each on 16 vCPUs (AMD EPYC, Intel Xeon).", "RPBE single point on a slab in our DFT code, with a search for lower electronic states, 4 runs (140 to 153 atoms): 108 to 173 s each on 16 vCPUs (AMD EPYC, Intel Xeon).", "rev-vdW-DF2 force constants of an adsorbate by finite differences in our DFT code, 3 runs (153 atoms): 1,067 to 2,035 s each on 16 vCPUs (AMD EPYC, Intel Xeon).", "rev-vdW-DF2 relaxation with a molecule's height held in our DFT code, with the learned potential PET-MAD choosing the steps, 2 runs (153 atoms): 784 to 823 s each on 16 vCPUs (Intel Xeon)."]}